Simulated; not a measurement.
{"formula": "Co2TiSn", "space_group": "Fm-3m", "property": "relaxed structure and ground state", "method": {"name": "rev-vdW-DF2", "program": "VASP 6.6.1", "in_general": "The crystal is relaxed with density functional theory in VASP, a plane-wave PAW code, using rev-vdW-DF2, a nonlocal van der Waals functional, with spin. DFT starts from a learned potential's guess (PET-MAD or PET-OMat) where that lies near the starting structure, and from the starting structure too where the guess goes far. A few collinear magnetic orders are tried wherever a moment survives, and the relaxation keeps the starting symmetry unless such an order lowers it. All this is at 0 K, for perfectly ordered crystals, without zero-point energy, spin–orbit coupling or a Hubbard U. VASP gives the energies, forces and stresses, and our own optimiser moves the atoms and the cell, with the stress corrected for the finite cutoff.", "caveats": ["This functional's exchange is a GGA's, which makes a magnetic insulator's gap far too narrow, or closes it. In our test rev-vdW-DF2 gave NiCl₂ 1.0 eV, where HSE06 gave 4.2."]}, "notes": ["This functional's exchange is a GGA's, which makes a magnetic insulator's gap far too narrow, or closes it. In our test rev-vdW-DF2 gave NiCl₂ 1.0 eV, where HSE06 gave 4.2."], "structure": {"cell": {"a": 6.048}, "sites": [["Co", "8c", 0.25, 0.25, 0.25], ["Ti", "4a", 0, 0, 0], ["Sn", "4b", 0.5, 0.5, 0.5]], "relaxed_in": "rev-vdW-DF2", "starting_structure": "a measured one from the Crystallography Open Database", "before_relaxation": {"space_group": "Fm-3m", "cell": {"a": 6.076}, "sites": [["Co", "8c", 0.25, 0.25, 0.25], ["Ti", "4a", 0, 0, 0], ["Sn", "4b", 0.5, 0.5, 0.5]]}}, "values": {"volume_Å3_per_atom": 13.83, "density_g_per_cm3": 8.54, "formation_energy_eV_per_atom": -0.384, "band_gap_eV": 0.0, "magnetic_order": "ferromagnetic", "net_spin_moment_μB_per_formula_unit": 2.0, "largest_atomic_spin_moment_μB": 1.04}, "measured": ["Measured at an unlisted temperature: a = 6.076 Å (Journal of Magnetism and Magnetic Materials 30, 374, 1983; COD 1525529). The relaxed volume is 1.4% smaller."], "notes_on_the_results": {"notes": ["Relaxed Co₂TiSn: space group Fm-3m, 4 atoms in the primitive cell, 13.83 Å³ per atom, 8.54 g/cm³", "Neighbours: Co has 4 Ti at 2.62 Å, 4 Sn at 2.62 Å and 6 Co at 3.02 Å. Ti has 8 Co at 2.62 Å and 6 Sn at 3.02 Å. Sn has 8 Co at 2.62 Å and 6 Ti at 3.02 Å.", "Formation energy: −0.384 eV per atom, from ferromagnetic hcp Co (space group P6_3/mmc), ω-Ti (space group P6/mmm; rev-vdW-DF2 puts this form 11 meV per atom lower than hcp Ti) and grey Sn (space group Fd-3m).", "Magnetism: ferromagnetic, with a net moment of 2.00 μB per formula unit (μ₀M = 0.421 T). The moments within atomic spheres, whose radii are about 0.4 of each atom's shortest bond and so grow with it, are Co 1.04 μB.", "This is the lowest state found from eight collinear starts. On the structure relaxed from parallel spins, rougher runs with fewer k-points give the states these energies in meV per Co, by the share of Co–Co pairs that are opposed: parallel, 0; 1/6 at 3.02 Å, +34; half at 3.02 Å (0.7 μB on Co), +56; 1/3 at 3.02 Å (0.8 μB on Co), +64. With each relaxed and with the full k-points, the best other state of short period lies 48 meV per Co higher. An order that turns over less often, as with two layers up and two down, or unevenly, as with one spin in four, lies closer to parallel spins, at +29 meV per Co with the full k-points, but isn't counted as the best other state. The list leaves out further states, from +74 up.", "Band gap (rev-vdW-DF2): none, so it is a metal. Its electrons could fill whole bands, but these overlap the next by at least 0.74 eV. The density of states at the Fermi level, averaged over about 0.1 eV, is 0.28 per eV per atom. Its spin polarisation is 95%, in favour of the majority spin. It is a half-metal: the minority spin has a gap of 0.37 eV, with the Fermi level 0.24 eV above the gap's lower edge. But the average reaches an edge of that gap, so the polarisation isn't a half-metal's 100% in the other spin, and the crystal may only be near one."]}, "run_times": {"this_calculation": ["VASP, rev-vdW-DF2 single point, 10 runs: from 20 s (4 atoms, 432 k-points, light settings) to 3.0 min (8 atoms, 256 k-points, spin-polarised, light settings) on 16 vCPUs, summing to 16 min.", "VASP, rev-vdW-DF2 single point, 2 runs (16 atoms, spin-polarised): 5.3 min (128 k-points, light settings) and 9.2 min (196 k-points) on 32 vCPUs (AMD EPYC).", "The learned potential PET-OMat, finite-difference Hessian to precondition DFT's relaxation, 5 runs: from 7 s (4 atoms) to 11 s (8 atoms) on 4 vCPUs (AMD EPYC), summing to 46 s.", "VASP, rev-vdW-DF2 relaxation, 4 runs (spin-polarised): from 2.7 min (4 atoms, 7×7×7 k-mesh, 3 steps) to 15 min (8 atoms, 245 k-points, 5 steps) on 16 vCPUs, summing to 33 min.", "VASP, rev-vdW-DF2 relaxation (16 atoms, 100 k-points, spin-polarised, 5 steps): 23 min on 32 vCPUs (AMD EPYC).", "VASP, rev-vdW-DF2 single point with band energies (4 atoms, 2,000 k-points, bands at 77 k-points, spin-polarised): 77 s on 16 vCPUs (AMD EPYC).", "Together these used 33 vCPU-hours."]}}